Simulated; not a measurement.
{"formula": "V2WSe4S2", "space_group": "P3m1", "property": "relaxed structure and formation energy", "method": {"name": "r²SCAN+rVV10", "program": "dft", "known_error": "On layered crystals in our tests, it missed measured formation enthalpies by 0.08 eV per atom and volumes by 1.9% on average. Its competing phases and elements may have used one too. Put on one zero, their energies agreed within 0.13 meV per atom in nine of ten, but about one magnetic run in fifty ended in another state."}, "notes": ["A learned potential took the relaxation's first steps, and DFT finished it. No distortion of lower symmetry was looked for, except any that an order of spins or orbitals brings, so the crystal may be unstable against one.", "The values with spin–orbit coupling rest on a further run, with no atom moved and the spins started along c. All the others leave it out.", "The hull is built from a list of measured and predicted phases of these elements, in the same method. Most of those were relaxed by a learned potential and then loosely by DFT, which in a few left the potential's cell as it was.", "In our tests the cohesive energies of 22 transition metals missed by 0.4 eV per atom on average, and a compound carries its elements' errors in proportion.", "A label such as V1 counts that element's sites, in the structure's order.", "The formation energy is relative to bcc V, bcc W, trigonal Se and orthorhombic S₈.", "Our list of phases has no other structure of this formula, so none was compared.", "r²SCAN+rVV10 can choose the wrong magnetic order, or give one to a crystal that really has none."], "caution": "Some of these results are doubtful; see the notes after them.", "structure": {"cell": {"a": 3.265, "c": 19.705}, "sites": [["V", "1a", 0, 0, 0], ["V", "1b", "1/3", "2/3", 0.3293], ["W", "1a", 0, 0, 0.6506], ["Se", "1a", 0, 0, 0.2481], ["Se", "1a", 0, 0, 0.4105], ["Se", "1b", "1/3", "2/3", 0.0812], ["Se", "1b", "1/3", "2/3", 0.9188], ["S", "1b", "1/3", "2/3", 0.5729], ["S", "1b", "1/3", "2/3", 0.7283]], "relaxed_in": "r²SCAN+rVV10", "before_relaxation": {"source": "a calculated one from the Alexandria database", "space_group": "P3m1", "cell": {"a": 3.278, "c": 21.252}, "sites": [["V", "1a", 0, 0, 0], ["V", "1b", "1/3", "2/3", 0.3274], ["W", "1a", 0, 0, 0.6519], ["Se", "1a", 0, 0, 0.2513], ["Se", "1a", 0, 0, 0.4035], ["Se", "1b", "1/3", "2/3", 0.0761], ["Se", "1b", "1/3", "2/3", 0.9238], ["S", "1b", "1/3", "2/3", 0.5794], ["S", "1b", "1/3", "2/3", 0.7245]]}}, "values": {"formation_energy_eV_per_atom": -0.847, "energy_above_hull_meV_per_atom": 29, "cohesive_energy_eV_per_atom": 4.76, "band_gap_eV": 0.18, "gap_is_direct": false, "least_direct_gap_eV": 0.79, "density_g_per_cm3": 6.08, "volume_Å3_per_atom": 20.21, "magnetic_order": "ferrimagnetic", "kind_of_order_is_decided_in_this_method": false, "net_moment_μB_per_formula_unit": 0.0, "formation_energy_with_spin_orbit_eV_per_atom": -0.839, "band_gap_with_spin_orbit_eV": 0.17, "dimensions_of_bonding": 2, "is_polar": true, "nearest_neighbours_Å": {"W–S": 2.43, "V–Se": 2.47}, "neighbours": {"V1 and V2": "6 Se at 2.47 Å and 6 V at 3.27 Å [VSe₆ trigonal prism]", "W": "6 S at 2.43 Å and 6 W at 3.27 Å [WS₆ trigonal prism]", "Se1, Se2, Se3 and Se4": "3 V at 2.47 Å", "S1 and S2": "3 W at 2.43 Å"}, "lowest_mixture_of_other_formulas": [{"formula": "V5Se8", "space_group": "C2/m", "share_of_atoms": 0.498, "formation_energy_eV_per_atom": -0.987, "structure_is_from": "the Materials Project"}, {"formula": "WS2", "space_group": "P6_3/mmc", "share_of_atoms": 0.333, "formation_energy_eV_per_atom": -0.916, "structure_is_from": "the Materials Project"}, {"formula": "V2Se9", "space_group": "C2/c", "share_of_atoms": 0.169, "formation_energy_eV_per_atom": -0.471, "structure_is_from": "the Materials Project"}], "energy_above_that_mixture_meV_per_atom": 29}, "notes_on_the_results": {"notes": ["Through its 6 Se, each V shares edges with 6 V. Through its 6 S, W shares edges with 6 W.", "The strongest bonds, judged by their lengths, form layers, and the shortest contact between those is Se–S at 3.71 Å.", "The magnetic order is undecided, since the lowest states are too close to rank with confidence. Its opposed V moments are equal, as in an antiferromagnet, and it counts as ferrimagnetic only because no symmetry relates their sites.", "The band gap runs from the top of the valence bands at Γ in the spin of the negative moments to the bottom of the conduction bands at a point near k = (0.43, 0, 0) in the other. The least direct gap within one spin lies at H. Here k is in the reciprocal axes of the conventional cell.", "Calculated moments can open a gap as narrow as this crystal's in one that is really a metal, as r²SCAN's do in TaSe₂, though a real gap may also be wider."]}, "run_times": {"relaxation_and_ground_state": ["The learned potential PET-OMat, first guess at the structure, which DFT may not use (9 atoms): 8 s on 4 vCPUs (Intel Xeon).", "r²SCAN+rVV10 single point, 9 runs (9 atoms): from 15 s (144 k-points, light settings) to 32 s (225 k-points, spin-polarised, light settings) on 4 vCPUs (AMD EPYC), summing to 3.5 min.", "r²SCAN+rVV10 single point, 16 runs (spin-polarised): from 10 s (18 atoms, 64 k-points, light settings) to 47 s (36 atoms, 36 k-points, light settings) on 16 vCPUs (AMD EPYC), summing to 6.8 min.", "r²SCAN+rVV10 relaxation, 7 runs (spin-polarised): from 8 s (9 atoms, 144 k-points, 2 steps) to 25 s (9 atoms, 144 k-points, 6 steps) on 16 vCPUs (AMD EPYC), summing to 1.8 min.", "r²SCAN+rVV10 single point with band energies, 3 runs (9 atoms, 288 k-points, spin-polarised): from 13 s (bands at 11 k-points) to 20 s (bands at 105 k-points) on 16 vCPUs (AMD EPYC), summing to 47 s.", "r²SCAN+rVV10 single point with band energies (9 atoms, 144 k-points, bands at 13 k-points, spin-polarised): 38 s on 4 vCPUs (AMD EPYC).", "r²SCAN+rVV10+SOC single point with band energies (9 atoms, 144 k-points, bands at 13 k-points): 2.4 min on 16 vCPUs (AMD EPYC).", "Together these used 3.4 vCPU-hours."]}}